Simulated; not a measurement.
{"series": "Core levels of the products of the adsorption of fluorinating gases on bare α-Al₂O₃(0001)", "what_changes": "the gas", "about": "These values are gathered from the members' own records, and the series may have further members that aren't given here. A pair of members is compared in the methods that have both. The methods disagree on it if two put it in opposite orders, each by more than any stated margin, and it's otherwise too close to tell if one is within that margin. Signs are counted likewise. A percentage is null where the mean size is within the margin. Agreement between methods doesn't show that they're right.", "quantities": [{"quantity": "F 1s binding energy from the clean face's vacuum level, in eV", "methods_and_checks": ["Plane-wave PAW DFT in VASP 6.6.1, as the difference of total energies with and without a core hole, corrected on a surface for the hole's periodic images. Each functional takes the same structure, which r²SCAN+rVV10 in our DFT code relaxed, mostly from a learned potential's proposal. Each element's binding energies are tied to one measured line, so the functionals' agreement on their size shows little, and it's their changes between members that test them. The runs have a frozen core, and on our test molecules r²SCAN's 2p shifts of Al, Si, P and S were on average 6 to 7% larger than all-electron PySCF's, by up to 0.6 eV, and some metals' were off by as large a share or more. A small shift whose initial- and final-state parts nearly cancel can be off by a larger one. A member with unlike atoms of an element gives the sort that its note names. Unless the quantity names an element, that atom can be of another element from one member to the next, as the one that binds comes first. Outside metals each face has its own zero, its vacuum level, so a change of binding energy between faces includes that of their potentials, and spectra wouldn't show it as it stands. Members can differ in their site and coverage, and their own records have the known errors."], "members": [{"member": "HF", "note": "1s of F, bonded to Al of the surface; its sort is unchecked against measurements", "r²SCAN": 689.57, "HSE06": 689.48, "PBEsol": 689.61}, {"member": "NF3", "note": "1s of F, bonded to Al of the surface; its sort is unchecked against measurements", "r²SCAN": 689.37, "HSE06": 689.38, "PBEsol": 689.39}, {"member": "SF4", "note": "1s of F, bonded to Al of the surface; its sort is unchecked against measurements", "r²SCAN": 689.49, "HSE06": 689.4, "PBEsol": 689.53}], "agreement": {"margin": 0.1, "all methods": {"on_each_member's_sign": {"agree": 3, "disagree": 0}, "on_each_pair's_order": {"agree": 0, "disagree": 0, "too_close_to_tell": 3}}, "HSE06 against r²SCAN": {"on_each_member's_sign": {"agree": 3, "disagree": 0}, "on_each_pair's_order": {"agree": 0, "disagree": 0, "too_close_to_tell": 3}, "mean_difference": -0.0567, "mean_absolute_difference_as_percent_of_the_mean_size": 0.0, "mean_absolute_difference_in_changes_between_members_as_percent_of_their_mean_size": 50.0}, "PBEsol against r²SCAN": {"on_each_member's_sign": {"agree": 3, "disagree": 0}, "on_each_pair's_order": {"agree": 2, "disagree": 0, "too_close_to_tell": 1}, "mean_difference": 0.0333, "mean_absolute_difference_as_percent_of_the_mean_size": 0.0, "mean_absolute_difference_in_changes_between_members_as_percent_of_their_mean_size": 10.0}}}, {"quantity": "shift of the named atom's line from the free molecule's, in eV", "methods_and_checks": ["Plane-wave PAW DFT in VASP 6.6.1, as the difference of total energies with and without a core hole, corrected on a surface for the hole's periodic images. Each functional takes the same structure, which r²SCAN+rVV10 in our DFT code relaxed, mostly from a learned potential's proposal. Each element's binding energies are tied to one measured line, so the functionals' agreement on their size shows little, and it's their changes between members that test them. The runs have a frozen core, and on our test molecules r²SCAN's 2p shifts of Al, Si, P and S were on average 6 to 7% larger than all-electron PySCF's, by up to 0.6 eV, and some metals' were off by as large a share or more. A small shift whose initial- and final-state parts nearly cancel can be off by a larger one. A member with unlike atoms of an element gives the sort that its note names. Unless the quantity names an element, that atom can be of another element from one member to the next, as the one that binds comes first. Outside metals each face has its own zero, its vacuum level, so a change of binding energy between faces includes that of their potentials, and spectra wouldn't show it as it stands. Members can differ in their site and coverage, and their own records have the known errors."], "members": [{"member": "HF", "note": "1s of F, bonded to Al of the surface; counted from free HF's F bonded to H; its sort is unchecked against measurements", "r²SCAN": -4.74, "HSE06": -4.83, "PBEsol": -4.7}, {"member": "NF3", "note": "1s of F, bonded to Al of the surface; counted from free NF3's F bonded to N; its sort is unchecked against measurements", "r²SCAN": -5.43, "HSE06": -5.47, "PBEsol": -5.38}, {"member": "SF4", "note": "2p3/2 of S in F3S, bonded to 3 F, and to O of the surface; counted from free SF4's S bonded to 4 F; its own record has a doubt; its sort is unchecked against measurements. Its energy was slow to settle, probably as electrons drifted into a level that the hole pulls down, so every functional's value may include some or all of that transfer. Its values, but for PBEsol's, are from a second start, which stops sooner, with less transfer of electrons, and where a transfer is real the first may be the better.", "r²SCAN": -2.44, "HSE06": -2.22, "PBEsol": -2.51}], "agreement": {"margin": 0.1, "all methods": {"on_each_member's_sign": {"agree": 3, "disagree": 0}, "on_each_pair's_order": {"agree": 3, "disagree": 0}}, "HSE06 against r²SCAN": {"on_each_member's_sign": {"agree": 3, "disagree": 0}, "on_each_pair's_order": {"agree": 3, "disagree": 0}, "mean_difference": 0.03, "mean_absolute_difference_as_percent_of_the_mean_size": 2.8, "mean_absolute_difference_in_changes_between_members_as_percent_of_their_mean_size": 10.4}, "PBEsol against r²SCAN": {"on_each_member's_sign": {"agree": 3, "disagree": 0}, "on_each_pair's_order": {"agree": 3, "disagree": 0}, "mean_difference": 0.00667, "mean_absolute_difference_as_percent_of_the_mean_size": 1.3, "mean_absolute_difference_in_changes_between_members_as_percent_of_their_mean_size": 4.0}}}, {"quantity": "shift from the substrate's own line, of a surface atom that the species has changed, in eV", "methods_and_checks": ["Plane-wave PAW DFT in VASP 6.6.1, as the difference of total energies with and without a core hole, corrected on a surface for the hole's periodic images. Each functional takes the same structure, which r²SCAN+rVV10 in our DFT code relaxed, mostly from a learned potential's proposal. Each element's binding energies are tied to one measured line, so the functionals' agreement on their size shows little, and it's their changes between members that test them. The runs have a frozen core, and on our test molecules r²SCAN's 2p shifts of Al, Si, P and S were on average 6 to 7% larger than all-electron PySCF's, by up to 0.6 eV, and some metals' were off by as large a share or more. A small shift whose initial- and final-state parts nearly cancel can be off by a larger one. A member with unlike atoms of an element gives the sort that its note names. Unless the quantity names an element, that atom can be of another element from one member to the next, as the one that binds comes first. Outside metals each face has its own zero, its vacuum level, so a change of binding energy between faces includes that of their potentials, and spectra wouldn't show it as it stands. Members can differ in their site and coverage, and their own records have the known errors."], "members": [{"member": "HF", "note": "2p3/2 of surface Al bonded to 3 O, and to F of the species; its sort is unchecked against measurements", "r²SCAN": -0.1, "HSE06": -0.04, "PBEsol": 0.0}, {"member": "SF4", "note": "1s of surface O bonded to 3 Al, and to S of the species; its sort is unchecked against measurements", "r²SCAN": 0.49, "HSE06": 0.52, "PBEsol": 0.5}], "agreement": {"margin": 0.1, "all methods": {"on_each_member's_sign": {"agree": 1, "disagree": 0, "too_close_to_tell": 1}, "on_each_pair's_order": {"agree": 1, "disagree": 0}}, "HSE06 against r²SCAN": {"on_each_member's_sign": {"agree": 1, "disagree": 0, "too_close_to_tell": 1}, "on_each_pair's_order": {"agree": 1, "disagree": 0}, "mean_difference": 0.045, "mean_absolute_difference_as_percent_of_the_mean_size": 15.3, "mean_absolute_difference_in_changes_between_members_as_percent_of_their_mean_size": 5.1}, "PBEsol against r²SCAN": {"on_each_member's_sign": {"agree": 1, "disagree": 0, "too_close_to_tell": 1}, "on_each_pair's_order": {"agree": 1, "disagree": 0}, "mean_difference": 0.055, "mean_absolute_difference_as_percent_of_the_mean_size": 18.6, "mean_absolute_difference_in_changes_between_members_as_percent_of_their_mean_size": 15.3}}}]}